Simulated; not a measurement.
{"formula": "YBiIrO6", "space_group": "P-31c", "property": "Mössbauer parameters", "of": {"nucleus": "193Ir"}, "method": {"name": "r²SCAN", "program": "dft", "known_error": "These runs use the DFT code's usual PAW data, as the ground state did."}, "notes": ["The hyperfine field rests on the calculated magnetic order, leaves out its orbital and dipolar parts, which can be as large, and isn't given as a value. It has hardly been tested at this nucleus, and may be several times off.", "Spin–orbit coupling is left out, which can move the gradients at and beside Bi and Ir. In our tests it moved some heavy elements' by next to nothing, and Bi's in Bi₂Se₃ by over half.", "The gradients are those of the magnetic state, whose order, uneven filling of the orbitals or slight distortion can give a site a gradient or an asymmetry that the structure's symmetry forbids.", "The gradient at Ir depends on how its open d shell is filled, which spin–orbit coupling, left out here, can change. In our tests on four salts of Fe with nearly degenerate d orbitals, the splittings were mostly 1.6 to 3 times too large.", "The remaining notes are on the crystal's structure and ground state.", "The ground state's two gaps alone don't show whether spin–orbit coupling has inverted the bands.", "With spin–orbit coupling a gap in r²SCAN is usually too narrow, unless the bands are inverted, so it needn't be nearer the real one than the gap without.", "The magnetic orders were compared without spin–orbit coupling, which is strong on Ir, and can change which is lowest.", "r²SCAN can choose the wrong magnetic order, or give one to a crystal that really has none."], "caution": "The crystal's structure or ground state is in some doubt; see the notes after the results.", "structure": {"cell": {"a": 5.529, "c": 9.447}, "sites": [["Y", "2c", "1/3", "2/3", 0.25], ["Bi", "2b", 0, 0, 0], ["Ir", "2d", "2/3", "1/3", 0.25], ["O", "12i", 0.0413, 0.3787, 0.6346]], "relaxed_in": "r²SCAN", "starting_structure": "a calculated one from the Alexandria database"}, "values": {"sites": {"Ir": {"isomer_shift_mm_per_s": 0.61, "quadrupole_splitting_mm_per_s": 0.61, "Vzz_1e21_V_per_m2": 3.96, "asymmetry": 0, "Vzz_axis": "along c", "contact_hyperfine_field_T": null}}}, "ground_state": {"method": "r²SCAN", "program": "dft", "energy_above_hull_meV_per_atom": 85, "magnetic_order": "antiferromagnetic"}, "notes_on_the_results": {"notes": ["The parameters are for atoms at rest. Velocities are for the γ ray of 73 keV. The splitting has the sign of eQVzz, for the ground level's tabulated quadrupole moment Q of +751 mb (Stone, IAEA, INDC(NDS)-0833, 2021).", "At Ir the calculation gives a contact hyperfine field of size 80.0 T.", "By Löwdin's projections in the DFT code, Ir's d orbitals hold 6.58 electrons, and dxy + dx²−y² − (dxz + dyz)/2 − dz² is +0.02, with z along the axis of Vzz. These counts move charge from anions to cations, so they compare only between sites with like neighbours, and to about 0.03 electron. A positive imbalance makes Vzz more positive, but uneven p orbitals, which aren't counted, often outweigh it.", "The isomer shift is against Ir metal, from the density at the nucleus by a straight line that is fitted to the measured shifts of 7 sites. So few sites make the known error itself unsure, and five of them are complex ions, which we calculated in salts of our own choice.", "The remaining notes are on the crystal's structure and ground state.", "Without a U, the gap in r²SCAN of a compound with moments on an open d shell can be several times too narrow."]}, "run_times": {"this_property": ["r²SCAN single point with electric field gradients (18 atoms, 196 k-points, spin-polarised): 3.7 min on 4 vCPUs (Intel Xeon).", "r²SCAN single point (18 atoms, 196 k-points, spin-polarised): 26 s on 16 vCPUs (AMD EPYC).", "Together these used 22 vCPU-minutes."]}}